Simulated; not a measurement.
{"formula": "Ba3Si2B6O16", "space_group": "P-1", "property": "point defect", "of": {"defect": "Al on Si's site"}, "method": {"name": "HSE06 supercell at one k-point, with the atoms held where r²SCAN left them after a search in PBEsol, and corrected for its size", "program": "VASP 6.6.1, with our DFT code for the band gap and the permittivities, and pydefect 0.10.1 for the correction", "known_error": "Only two deep acceptors' levels were checked, which were 0.06 and 0.13 eV deeper than measured; it binds localised holes less deeply than our study in r²SCAN, by up to 2 eV in the widest gaps."}, "notes": ["Charges from +1 to −1 were calculated, in a supercell of 108 atoms whose images lie 10.6 Å apart. There, at one mean-value k-point, away from Γ, VASP relaxed ten defect structures with PBEsol, and then, with r²SCAN, the best at each charge that the defect held. A relaxation stops, often at its first step in the second functional, once it is predicted to gain under 4 meV more in the first or 8 meV in the second, and that gain is counted. One that runs out of steps may have up to 50 meV left. The size correction (after Kumagai and Oba) uses a static permittivity of 7.6 to 8.7 by axis.", "Only the nearest neighbours are listed, so longer bonds may be left out.", "The remaining notes are on the crystal's structure and ground state.", "The gap in r²SCAN is typically 20 to 30% too narrow, by our tests."], "caution": "Some of these results are doubtful; see the notes after them.", "values": {"host_band_gap_eV": 7.37, "stable_charges": [0, -1], "further_charges_may_be_stable": true, "transition_levels": [{"charges": "0/-1", "above_valence_band_eV": 0.74, "below_conduction_band_eV": 6.64}]}, "structure": {"cell": {"a": 5.032, "b": 7.572, "c": 8.547, "alpha": 77.17, "beta": 77.73, "gamma": 87.36}, "sites": [["Ba", "1a", 0, 0, 0], ["Ba", "2i", 0.1211, 0.5798, 0.7341], ["Si", "2i", 0.2589, 0.1738, 0.5595], ["B", "2i", 0.3167, 0.7597, 0.296], ["B", "2i", 0.469, 0.3047, 0.9755], ["B", "2i", 0.4787, 0.0916, 0.253], ["O", "2i", 0.0287, 0.7267, 0.3888], ["O", "2i", 0.2003, 0.3242, 0.9943], ["O", "2i", 0.2786, 0.972, 0.6724], ["O", "2i", 0.2847, 0.1783, 0.3665], ["O", "2i", 0.3551, 0.6391, 0.1784], ["O", "2i", 0.3655, 0.9451, 0.2048], ["O", "2i", 0.4041, 0.7715, 0.8954], ["O", "2i", 0.4987, 0.7057, 0.4147]], "relaxed_in": "r²SCAN", "starting_structure": "a measured one from the Crystallography Open Database"}, "ground_state": {"method": "r²SCAN", "program": "our DFT code", "energy_above_hull_meV_per_atom": 0, "magnetic_order": "none"}, "notes_on_the_results": {"notes": ["VASP then ran HSE06 on two of the defect's structures and on the perfect cell, with the atoms held. Those are the states that were stable in r²SCAN or might become so, and the hybrid hasn't tested any other charge. The valence-band top is the perfect cell's highest level, moved by r²SCAN's step from its k-point to the true top, and the gap of 7.4 eV is HSE06's by our DFT code.", "As the Fermi level rises through the gap, the defect's charge goes from 0 to −1. (0/−1) lies 0.74 eV above the valence-band top and 6.64 eV below the conduction-band bottom. No positive state was found to be stable in the gap (but no starting structure put a second hole into the first one's distortion).", "Counting from the valence-band top, the study from r²SCAN's energies, in the same gap, has (0/−1) at 1.58 eV. That study's energy at a charge of 0 isn't plain r²SCAN's, whose self-interaction tends to spread a carrier. The trapped hole's energy is taken from its orbital, as calculated in the same structure without that carrier.", "At a charge of −1, it has 4 O at 1.72 to 1.76 Å, where Si had 4 O at 1.63 Å. At a charge of 0, with one unpaired electron and 87% of the atoms' spin on two O, it has 4 O at 1.73 to 1.76 Å, where Si had 4 O at 1.63 Å.", "With self-interaction taken out, the study in r²SCAN traps a hole 1.58 eV from the valence-band top, at a charge of 0. Methods can differ by half an eV or more on such a carrier, even on one structure.", "HSE06 often makes so wide a gap too narrow, by a few tenths of an eV or, in the widest, by over 2 eV, so levels may lie further from one edge or both than is given, and one just inside the true gap may be missed."]}, "run_times": {"this_property": ["Our DFT code, r²SCAN single point (27 atoms, 36 k-points): 5 s on 16 vCPUs (AMD EPYC).", "Our DFT code, HSE06 single point with band energies (27 atoms, 24 k-points, bands at 3 k-points): 3.8 min on 16 vCPUs (Intel Xeon).", "Our DFT code, r²SCAN single point with band energies (27 atoms, 72 k-points, bands at 4 k-points): 12 s on 16 vCPUs (Intel Xeon).", "Our DFT code, r²SCAN DFPT Γ-point phonons, permittivity and Born charges with their ground state (27 atoms, 36 k-points, further k-points of its own for the field's response): 5 s on one H100 GPU.", "pydefect, finite-size charge corrections, 18 runs: 2 to 5 s each on 4 vCPUs, summing to 49 s.", "Its runs, timed or not, include those on the perfect crystal, and the semilocal search for the defect's structures."]}}